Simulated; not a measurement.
{"material": "amorphous Si₀.₆Al₀.₄O₀.₇₂N₀.₇₂ on GaN", "family": "amorphous insulators on GaN and silicon carbide", "design": {"channel": "GaN", "host": "Si", "guest": "Al", "share": 0.4, "nitrogen": 0.5}, "what": "one periodic stack of amorphous Si₀.₆Al₀.₄O₀.₇₂N₀.₇₂ and GaN(0001), with two interfaces", "formula": "Al22Ga120H18N164O44Si34", "method": "Quenched from the melt with the learned potential PET-MAD, and partly relaxed in r²SCAN with the channel's inner planes held. The barriers use this stack's line-up, HSE06 edges for the channel, and dielectric-dependent PBE0 edges for the vibrating glass. The channel is two mirrored halves, whose backs are capped with hydrogen and face each other across a gap.", "check_against_measurements": {"summary": "Barriers for holes were compared with 18 photoemission values from three groups, mostly of simple oxides on GaN. A change of insulator within one group's values was 0.63 eV off, against 1.03 eV for predicting no change, but among the metal oxides alone it was hardly better than predicting no change. Barriers for electrons failed the same check (1.6 eV off, no better than no change), and oxynitrides, the interface's own dipole and the other properties are unchecked.", "properties": {"barrier for holes": {"bar": "missed, with an error in a change of 0.63 eV, where 0.5 was allowed and predicting no change gives 1.03", "least_change_taken_as_resolved": "0.65 eV"}}, "failed": {"barrier for electrons": "an error in a change of 1.63 eV, against a bar of 0.50 and 1.60 for predicting no change"}}, "known_limit": "Against 12 measured cases on GaN and SiC, ten of this method's conduction edges were within about 0.8 eV, as often high as low. MgO's was about 3 eV too low, and that of an oxide of Al and Ti 1.5 eV too high. So a change in the barrier for electrons between insulators was no better than predicting none.", "caveats": ["By our own rule, a cell is partly crystallised if its cations' strongest Bragg peak is over half a perfect crystal's. Glassy ones have 0.15 to 0.4 of it, and some lie between.", "The hybrid's gaps of these glasses can miss those of real films by about 2 eV either way. Silica's is 9.9 eV against a measured 8.9 (Afanas'ev and Stesmans, 2000), and MgO's barriers on GaN are 2.3 eV for holes and 0.1 for electrons, against a measured 1.2 and 2.8 (Supardan and colleagues, 2019)."], "against_photoemission": "This very pair wasn't compared. In the check's SiO₂ on GaN, the barrier for holes is within 0.1 eV of the median of 2 series of measurements (whose values span 1.2 eV). In the check's Si₃N₄ on GaN, the barrier for holes is 0.53 eV above one group's measured value. Nitrogen moves the valence edge, and this design may miss by another amount.", "quench_ps": 13.8, "partly_crystallised": false, "strongest_bragg_peak_of_the_cations": 0.274, "barriers_ev": {"electrons": 3.82, "holes": -1.136}, "r2scan_gap_at_one_k_point_ev": 0.093, "largest_force_left_ev_angstrom": 0.06, "structure_from_learned_potential": {"lattice_angstrom": [[9.567, 5.524, 0.0], [-9.567, 5.524, 0.0], [0.0, 0.0, 47.901]], "sites_fractional": [["Ga", 0.0079, 0.5094, 0.5851], ["Ga", 0.1786, 0.842, 0.5833], ["Ga", 0.0013, 0.0036, 0.5848], ["Ga", 0.1723, 0.3367, 0.5876], ["Ga", 0.3474, 0.6719, 0.5876], ["Ga", 0.3383, 0.1716, 0.5873], ["Ga", 0.5032, 0.5002, 0.5841], ["Ga", 0.6752, 0.8335, 0.5884], ["Ga", 0.5213, 0.0101, 0.585], ["Ga", 0.6668, 0.3349, 0.5842], ["Ga", 0.8416, 0.6715, 0.5834], ["Ga", 0.8179, 0.16, 0.5857], ["N", 0.1812, 0.674, 0.5725], ["N", 0.3479, 0.0086, 0.5739], ["N", 0.1696, 0.1705, 0.5733], ["N", 0.3348, 0.5008, 0.5727], ["N", 0.5107, 0.8384, 0.5734], ["N", 0.4999, 0.3351, 0.5718], ["N", 0.6711, 0.666, 0.5721], ["N", 0.8323, 0.0024, 0.5725], ["N", 0.6711, 0.1763, 0.5686], ["N", 0.8372, 0.5026, 0.5725], ["N", 0.0087, 0.8389, 0.5713], ["N", 0.9987, 0.3317, 0.5769], ["Ga", 0.1697, 0.668, 0.5314], ["Ga", 0.3363, 0.0023, 0.5317], ["Ga", 0.1673, 0.1674, 0.5319], ["Ga", 0.3332, 0.5002, 0.5316], ["Ga", 0.5016, 0.8338, 0.5321], ["Ga", 0.4997, 0.3332, 0.5312], ["Ga", 0.6669, 0.6669, 0.5312], ["Ga", 0.8321, 0.9997, 0.5316], ["Ga", 0.6671, 0.1676, 0.5295], ["Ga", 0.8332, 0.4998, 0.5312], ["Ga", 0.001, 0.8343, 0.5307], ["Ga", 0.9997, 0.3324, 0.5323], ["N", 0.0, 0.5, 0.5182], ["N", 0.1667, 0.8333, 0.5182], ["N", 0.0, 0.0, 0.5182], ["N", 0.1667, 0.3333, 0.5182], ["N", 0.3333, 0.6667, 0.5182], ["N", 0.3333, 0.1667, 0.5182], ["N", 0.5, 0.5, 0.5182], ["N", 0.6667, 0.8333, 0.5182], ["N", 0.5, 0.0, 0.5182], ["N", 0.6667, 0.3333, 0.5182], ["N", 0.8333, 0.6667, 0.5182], ["N", 0.8333, 0.1667, 0.5182], ["Ga", 0.0, 0.5, 0.4773], ["Ga", 0.1667, 0.8333, 0.4773], ["Ga", 0.0, 0.0, 0.4773], ["Ga", 0.1667, 0.3333, 0.4773], ["Ga", 0.3333, 0.6667, 0.4773], ["Ga", 0.3333, 0.1667, 0.4773], ["Ga", 0.5, 0.5, 0.4773], ["Ga", 0.6667, 0.8333, 0.4773], ["Ga", 0.5, 0.0, 0.4773], ["Ga", 0.6667, 0.3333, 0.4773], ["Ga", 0.8333, 0.6667, 0.4773], ["Ga", 0.8333, 0.1667, 0.4773], ["N", 0.1667, 0.6667, 0.4639], ["N", 0.3333, 1.0, 0.4639], ["N", 0.1667, 0.1667, 0.4639], ["N", 0.3333, 0.5, 0.4639], ["N", 0.5, 0.8333, 0.4639], ["N", 0.5, 0.3333, 0.4639], ["N", 0.6667, 0.6667, 0.4639], ["N", 0.8333, 1.0, 0.4639], ["N", 0.6667, 0.1667, 0.4639], ["N", 0.8333, 0.5, 0.4639], ["N", 0.0, 0.8333, 0.4639], ["N", 1.0, 0.3333, 0.4639], ["Ga", 0.1667, 0.6667, 0.4231], ["Ga", 0.3333, 1.0, 0.4231], ["Ga", 0.1667, 0.1667, 0.4231], ["Ga", 0.3333, 0.5, 0.4231], ["Ga", 0.5, 0.8333, 0.4231], ["Ga", 0.5, 0.3333, 0.4231], ["Ga", 0.6667, 0.6667, 0.4231], ["Ga", 0.8333, 1.0, 0.4231], ["Ga", 0.6667, 0.1667, 0.4231], ["Ga", 0.8333, 0.5, 0.4231], ["Ga", 0.0, 0.8333, 0.4231], ["Ga", 1.0, 0.3333, 0.4231], ["N", 0.0, 0.5, 0.4097], ["N", 0.1667, 0.8333, 0.4097], ["N", 0.0, 0.0, 0.4097], ["N", 0.1667, 0.3333, 0.4097], ["N", 0.3333, 0.6667, 0.4097], ["N", 0.3333, 0.1667, 0.4097], ["N", 0.5, 0.5, 0.4097], ["N", 0.6667, 0.8333, 0.4097], ["N", 0.5, 0.0, 0.4097], ["N", 0.6667, 0.3333, 0.4097], ["N", 0.8333, 0.6667, 0.4097], ["N", 0.8333, 0.1667, 0.4097], ["Ga", 0.0, 0.5, 0.3689], ["Ga", 0.1667, 0.8333, 0.3689], ["Ga", 0.0, 0.0, 0.3689], ["Ga", 0.1667, 0.3333, 0.3689], ["Ga", 0.3333, 0.6667, 0.3689], ["Ga", 0.3333, 0.1667, 0.3689], ["Ga", 0.5, 0.5, 0.3689], ["Ga", 0.6667, 0.8333, 0.3689], ["Ga", 0.5, 0.0, 0.3689], ["Ga", 0.6667, 0.3333, 0.3689], ["Ga", 0.8333, 0.6667, 0.3689], ["Ga", 0.8333, 0.1667, 0.3689], ["N", 0.1667, 0.6667, 0.3555], ["N", 0.3333, 1.0, 0.3555], ["N", 0.1667, 0.1667, 0.3555], ["N", 0.3333, 0.5, 0.3555], ["N", 0.5, 0.8333, 0.3555], ["N", 0.5, 0.3333, 0.3555], ["N", 0.6667, 0.6667, 0.3555], ["N", 0.8333, 1.0, 0.3555], ["N", 0.6667, 0.1667, 0.3555], ["N", 0.8333, 0.5, 0.3555], ["N", 0.0, 0.8333, 0.3555], ["N", 1.0, 0.3333, 0.3555], ["H", 0.3333, 1.0, 0.3342], ["H", 0.1667, 0.1667, 0.3342], ["H", 0.3333, 0.5, 0.3342], ["H", 0.5, 0.8333, 0.3342], ["H", 0.6667, 0.6667, 0.3342], ["H", 0.6667, 0.1667, 0.3342], ["H", 0.8333, 0.5, 0.3342], ["H", 0.0, 0.8333, 0.3342], ["H", 1.0, 0.3333, 0.3342], ["Ga", 0.0022, 0.5106, 0.0013], ["Ga", 0.176, 0.844, 0.0017], ["Ga", 0.9999, 0.9996, 0.0039], ["Ga", 0.1744, 0.3399, 0.0008], ["Ga", 0.3327, 0.6736, 0.004], ["Ga", 0.3323, 0.1674, 0.9984], ["Ga", 0.505, 0.5105, 0.9998], ["Ga", 0.6685, 0.8342, 0.001], ["Ga", 0.5041, 0.0135, 0.9998], ["Ga", 0.6742, 0.3373, 0.9999], ["Ga", 0.833, 0.6691, 0.9995], ["Ga", 0.8355, 0.1666, 0.0007], ["N", 0.1663, 0.6711, 0.0151], ["N", 0.3379, 0.0107, 0.0153], ["N", 0.1678, 0.172, 0.0134], ["N", 0.3354, 0.5053, 0.0142], ["N", 0.5031, 0.841, 0.0122], ["N", 0.5028, 0.3382, 0.0103], ["N", 0.6704, 0.6714, 0.0147], ["N", 0.8336, 0.0018, 0.0144], ["N", 0.6767, 0.175, 0.0146], ["N", 0.8364, 0.5056, 0.0141], ["N", 0.0019, 0.8329, 0.0136], ["N", 0.0049, 0.3403, 0.0101], ["Ga", 0.1661, 0.6673, 0.0555], ["Ga", 0.3342, 0.0016, 0.055], ["Ga", 0.168, 0.1676, 0.0546], ["Ga", 0.3341, 0.5003, 0.055], ["Ga", 0.5014, 0.8356, 0.0543], ["Ga", 0.5003, 0.3335, 0.0532], ["Ga", 0.6675, 0.6671, 0.0548], ["Ga", 0.8328, 0.0001, 0.0551], ["Ga", 0.6676, 0.1678, 0.0547], ["Ga", 0.8333, 0.5008, 0.0546], ["Ga", 0.9998, 0.8318, 0.0546], ["Ga", 0.0004, 0.3341, 0.054], ["N", 0.0, 0.5, 0.0676], ["N", 0.1667, 0.8333, 0.0676], ["N", 0.0, 0.0, 0.0676], ["N", 0.1667, 0.3333, 0.0676], ["N", 0.3333, 0.6667, 0.0676], ["N", 0.3333, 0.1667, 0.0676], ["N", 0.5, 0.5, 0.0676], ["N", 0.6667, 0.8333, 0.0676], ["N", 0.5, 0.0, 0.0676], ["N", 0.6667, 0.3333, 0.0676], ["N", 0.8333, 0.6667, 0.0676], ["N", 0.8333, 0.1667, 0.0676], ["Ga", 0.0, 0.5, 0.1084], ["Ga", 0.1667, 0.8333, 0.1084], ["Ga", 0.0, 0.0, 0.1084], ["Ga", 0.1667, 0.3333, 0.1084], ["Ga", 0.3333, 0.6667, 0.1084], ["Ga", 0.3333, 0.1667, 0.1084], ["Ga", 0.5, 0.5, 0.1084], ["Ga", 0.6667, 0.8333, 0.1084], ["Ga", 0.5, 0.0, 0.1084], ["Ga", 0.6667, 0.3333, 0.1084], ["Ga", 0.8333, 0.6667, 0.1084], ["Ga", 0.8333, 0.1667, 0.1084], ["N", 0.1667, 0.6667, 0.1218], ["N", 0.3333, 1.0, 0.1218], ["N", 0.1667, 0.1667, 0.1218], ["N", 0.3333, 0.5, 0.1218], ["N", 0.5, 0.8333, 0.1218], ["N", 0.5, 0.3333, 0.1218], ["N", 0.6667, 0.6667, 0.1218], ["N", 0.8333, 1.0, 0.1218], ["N", 0.6667, 0.1667, 0.1218], ["N", 0.8333, 0.5, 0.1218], ["N", 0.0, 0.8333, 0.1218], ["N", 1.0, 0.3333, 0.1218], ["Ga", 0.1667, 0.6667, 0.1627], ["Ga", 0.3333, 1.0, 0.1627], ["Ga", 0.1667, 0.1667, 0.1627], ["Ga", 0.3333, 0.5, 0.1627], ["Ga", 0.5, 0.8333, 0.1627], ["Ga", 0.5, 0.3333, 0.1627], ["Ga", 0.6667, 0.6667, 0.1627], ["Ga", 0.8333, 1.0, 0.1627], ["Ga", 0.6667, 0.1667, 0.1627], ["Ga", 0.8333, 0.5, 0.1627], ["Ga", 0.0, 0.8333, 0.1627], ["Ga", 1.0, 0.3333, 0.1627], ["N", 0.0, 0.5, 0.176], ["N", 0.1667, 0.8333, 0.176], ["N", 0.0, 0.0, 0.176], ["N", 0.1667, 0.3333, 0.176], ["N", 0.3333, 0.6667, 0.176], ["N", 0.3333, 0.1667, 0.176], ["N", 0.5, 0.5, 0.176], ["N", 0.6667, 0.8333, 0.176], ["N", 0.5, 0.0, 0.176], ["N", 0.6667, 0.3333, 0.176], ["N", 0.8333, 0.6667, 0.176], ["N", 0.8333, 0.1667, 0.176], ["Ga", 0.0, 0.5, 0.2169], ["Ga", 0.1667, 0.8333, 0.2169], ["Ga", 0.0, 0.0, 0.2169], ["Ga", 0.1667, 0.3333, 0.2169], ["Ga", 0.3333, 0.6667, 0.2169], ["Ga", 0.3333, 0.1667, 0.2169], ["Ga", 0.5, 0.5, 0.2169], ["Ga", 0.6667, 0.8333, 0.2169], ["Ga", 0.5, 0.0, 0.2169], ["Ga", 0.6667, 0.3333, 0.2169], ["Ga", 0.8333, 0.6667, 0.2169], ["Ga", 0.8333, 0.1667, 0.2169], ["N", 0.1667, 0.6667, 0.2302], ["N", 0.3333, 1.0, 0.2302], ["N", 0.1667, 0.1667, 0.2302], ["N", 0.3333, 0.5, 0.2302], ["N", 0.5, 0.8333, 0.2302], ["N", 0.5, 0.3333, 0.2302], ["N", 0.6667, 0.6667, 0.2302], ["N", 0.8333, 1.0, 0.2302], ["N", 0.6667, 0.1667, 0.2302], ["N", 0.8333, 0.5, 0.2302], ["N", 0.0, 0.8333, 0.2302], ["N", 1.0, 0.3333, 0.2302], ["H", 0.3333, 1.0, 0.2515], ["H", 0.1667, 0.1667, 0.2515], ["H", 0.3333, 0.5, 0.2515], ["H", 0.5, 0.8333, 0.2515], ["H", 0.6667, 0.6667, 0.2515], ["H", 0.6667, 0.1667, 0.2515], ["H", 0.8333, 0.5, 0.2515], ["H", 0.0, 0.8333, 0.2515], ["H", 1.0, 0.3333, 0.2515], ["O", 0.545, 0.2551, 0.8734], ["O", 0.976, 0.9786, 0.9649], ["N", 0.9078, 0.8626, 0.6717], ["Si", 0.3864, 0.5179, 0.7561], ["Si", 0.8557, 0.8342, 0.6376], ["N", 0.4114, 0.3487, 0.916], ["Si", 0.7161, 0.3901, 0.7992], ["O", 0.0901, 0.1752, 0.668], ["N", 0.7564, 0.2891, 0.7205], ["Si", 0.7075, 0.9329, 0.7854], ["O", 0.4881, 0.4861, 0.6257], ["O", 0.0357, 0.5727, 0.621], ["O", 0.0466, 0.8239, 0.7182], ["N", 0.0289, 0.6907, 0.6698], ["N", 0.145, 0.8226, 0.8653], ["N", 0.4393, 0.5129, 0.7234], ["N", 0.6704, 0.2544, 0.8235], ["Al", 0.857, 0.2661, 0.6905], ["Al", 0.7077, 0.946, 0.8375], ["Si", 0.4779, 0.5214, 0.9037], ["Si", 0.9917, 0.0042, 0.7952], ["Si", 0.1903, 0.3134, 0.7931], ["N", 0.8415, 0.9892, 0.8091], ["O", 0.346, 0.027, 0.9089], ["O", 0.2993, 0.2124, 0.7184], ["O", 0.9394, 0.2958, 0.8255], ["Al", 0.7419, 0.2027, 0.7553], ["N", 0.2198, 0.1331, 0.8717], ["Si", 0.0192, 0.8576, 0.8462], ["Al", 0.3616, 0.0226, 0.947], ["Si", 0.9759, 0.3762, 0.7958], ["Si", 0.67, 0.6726, 0.9474], ["O", 0.7597, 0.3632, 0.9627], ["Si", 0.9908, 0.6726, 0.7367], ["N", 0.3523, 0.3891, 0.7783], ["Si", 0.7614, 0.8138, 0.8882], ["Si", 0.2705, 0.6346, 0.8932], ["O", 0.7164, 0.794, 0.7233], ["Si", 0.3951, 0.8702, 0.7136], ["Si", 0.353, 0.3335, 0.64], ["Si", 0.5064, 0.1777, 0.8389], ["N", 0.9168, 0.7258, 0.8238], ["O", 0.1161, 0.5046, 0.886], ["Si", 0.4832, 0.6617, 0.8537], ["Si", 0.1909, 0.8703, 0.8995], ["Si", 0.7107, 0.4128, 0.7362], ["O", 0.4615, 0.5202, 0.8706], ["Si", 0.285, 0.0195, 0.6435], ["N", 0.6891, 0.7802, 0.6263], ["O", 0.7081, 0.8305, 0.9617], ["O", 0.2755, 0.6329, 0.9638], ["N", 0.2251, 0.8557, 0.9642], ["Al", 0.7058, 0.3227, 0.8934], ["O", 0.67, 0.0767, 0.6171], ["N", 0.2033, 0.9813, 0.675], ["Al", 0.7902, 0.7509, 0.7525], ["Si", 0.1805, 0.7061, 0.9487], ["O", 0.9613, 0.9783, 0.6218], ["O", 0.336, 0.8583, 0.7449], ["O", 0.8129, 0.9427, 0.9115], ["Si", 0.424, 0.3623, 0.7072], ["Si", 0.0416, 0.8369, 0.6837], ["O", 0.9428, 0.8882, 0.7696], ["N", 0.6534, 0.4937, 0.8074], ["O", 0.6342, 0.2956, 0.6211], ["O", 0.5314, 0.8449, 0.7109], ["N", 0.5238, 0.0799, 0.964], ["O", 0.1403, 0.4312, 0.7918], ["N", 0.6709, 0.7461, 0.7811], ["Al", 0.0309, 0.6825, 0.803], ["Al", 0.1139, 0.3332, 0.6599], ["O", 0.0148, 0.5773, 0.9591], ["O", 0.8925, 0.7099, 0.6238], ["N", 0.4795, 0.5967, 0.8214], ["O", 0.2806, 0.7442, 0.6942], ["N", 0.9231, 0.8837, 0.8718], ["Al", 0.1067, 0.5969, 0.6891], ["N", 0.0786, 0.9007, 0.9186], ["O", 0.9062, 0.2871, 0.7693], ["Al", 0.4638, 0.418, 0.8112], ["N", 0.2198, 0.7366, 0.9142], ["O", 0.0326, 0.5703, 0.722], ["N", 0.5749, 0.3539, 0.7104], ["O", 0.2079, 0.2902, 0.8262], ["N", 0.3171, 0.1751, 0.6273], ["Si", 0.5059, 0.7115, 0.7955], ["N", 0.7873, 0.6254, 0.9605], ["Al", 0.3028, 0.8291, 0.8427], ["N", 0.0982, 0.0033, 0.823], ["N", 0.505, 0.5752, 0.9627], ["Si", 0.2317, 0.1595, 0.8369], ["Al", 0.737, 0.6784, 0.8125], ["Si", 0.6128, 0.1601, 0.6384], ["Al", 0.2681, 0.7475, 0.7736], ["Si", 0.7967, 0.2441, 0.8423], ["O", 0.813, 0.1273, 0.9613], ["O", 0.4413, 0.0349, 0.6402], ["N", 0.1053, 0.1518, 0.9241], ["N", 0.2751, 0.1342, 0.9586], ["O", 0.9091, 0.4842, 0.8009], ["N", 0.0324, 0.412, 0.6773], ["N", 0.2164, 0.7456, 0.8103], ["O", 0.2218, 0.3629, 0.6292], ["Si", 0.107, 0.0184, 0.943], ["Si", 0.5287, 0.6577, 0.6385], ["O", 0.5325, 0.6506, 0.6714], ["N", 0.3653, 0.7151, 0.8643], ["N", 0.4041, 0.2376, 0.826], ["O", 0.0855, 0.1601, 0.7805], ["N", 0.6536, 0.7923, 0.8608], ["Si", 0.845, 0.5208, 0.9457], ["Al", 0.8381, 0.9943, 0.9458], ["O", 0.4062, 0.6753, 0.6241], ["N", 0.4558, 0.0509, 0.7072], ["N", 0.3845, 0.6588, 0.7687], ["N", 0.8125, 0.5958, 0.7416], ["N", 0.8387, 0.4939, 0.9113], ["Al", 0.3002, 0.0667, 0.7063], ["Al", 0.5485, 0.6902, 0.7063], ["Si", 0.2664, 0.2658, 0.937], ["O", 0.0758, 0.7101, 0.7665], ["N", 0.6511, 0.6601, 0.9117], ["Al", 0.3806, 0.1958, 0.8909], ["O", 0.8377, 0.3669, 0.867], ["O", 0.4261, 0.0127, 0.8446], ["O", 0.2435, 0.3771, 0.9592], ["N", 0.3587, 0.5744, 0.9154], ["Al", 0.6914, 0.1819, 0.9482], ["O", 0.1736, 0.8626, 0.6244], ["Al", 0.714, 0.9593, 0.7225], ["Si", 0.0326, 0.699, 0.6358], ["Si", 0.3513, 0.5482, 0.9496], ["O", 0.7408, 0.0952, 0.8561], ["Al", 0.9407, 0.0407, 0.6803], ["N", 0.7018, 0.0187, 0.757], ["Al", 0.0581, 0.0335, 0.8922], ["Si", 0.6024, 0.2124, 0.6999], ["N", 0.5671, 0.8762, 0.8087], ["N", 0.6704, 0.3197, 0.7671], ["Al", 0.9685, 0.5148, 0.8855], ["N", 0.8327, 0.0887, 0.6983], ["O", 0.3824, 0.3603, 0.6732], ["O", 0.6832, 0.189, 0.9136], ["N", 0.6847, 0.2125, 0.6698]]}, "structure_after_r2scan": {"lattice_angstrom": [[9.567, 5.524, 0.0], [-9.567, 5.524, 0.0], [0.0, 0.0, 47.901]], "sites_fractional": [["Ga", 0.0038, 0.5048, 0.5847], ["Ga", 0.1739, 0.8372, 0.5837], ["Ga", 0.9975, 0.9989, 0.5848], ["Ga", 0.1688, 0.3327, 0.5879], ["Ga", 0.3429, 0.6677, 0.5873], ["Ga", 0.3349, 0.1668, 0.5876], ["Ga", 0.4995, 0.4965, 0.5846], ["Ga", 0.6706, 0.8298, 0.5887], ["Ga", 0.5164, 0.0057, 0.5856], ["Ga", 0.6628, 0.33, 0.5844], ["Ga", 0.8372, 0.6677, 0.5836], ["Ga", 0.8136, 0.1553, 0.5861], ["N", 0.1777, 0.6706, 0.5722], ["N", 0.3432, 0.004, 0.5736], ["N", 0.1661, 0.1667, 0.5732], ["N", 0.3315, 0.4969, 0.5725], ["N", 0.5071, 0.8348, 0.5733], ["N", 0.4964, 0.3318, 0.5718], ["N", 0.6673, 0.6623, 0.572], ["N", 0.8286, 0.9985, 0.5724], ["N", 0.6673, 0.1719, 0.5686], ["N", 0.8329, 0.4988, 0.5723], ["N", 0.0051, 0.8347, 0.5711], ["N", 0.9958, 0.3281, 0.5764], ["Ga", 0.1694, 0.6678, 0.5315], ["Ga", 0.3358, 0.0018, 0.532], ["Ga", 0.1669, 0.1671, 0.5322], ["Ga", 0.3327, 0.4996, 0.5318], ["Ga", 0.5013, 0.8336, 0.5323], ["Ga", 0.4992, 0.3329, 0.5315], ["Ga", 0.6664, 0.6664, 0.5314], ["Ga", 0.8316, 0.9993, 0.5319], ["Ga", 0.6667, 0.1673, 0.5298], ["Ga", 0.8325, 0.4994, 0.5314], ["Ga", 0.0007, 0.8338, 0.5309], ["Ga", 0.9992, 0.3315, 0.5327], ["N", 0.0, 0.5, 0.5182], ["N", 0.1667, 0.8333, 0.5182], ["N", 0.0, 0.0, 0.5182], ["N", 0.1667, 0.3333, 0.5182], ["N", 0.3333, 0.6667, 0.5182], ["N", 0.3333, 0.1667, 0.5182], ["N", 0.5, 0.5, 0.5182], ["N", 0.6667, 0.8333, 0.5182], ["N", 0.5, 0.0, 0.5182], ["N", 0.6667, 0.3333, 0.5182], ["N", 0.8333, 0.6667, 0.5182], ["N", 0.8333, 0.1667, 0.5182], ["Ga", 0.0, 0.5, 0.4773], ["Ga", 0.1667, 0.8333, 0.4773], ["Ga", 0.0, 0.0, 0.4773], ["Ga", 0.1667, 0.3333, 0.4773], ["Ga", 0.3333, 0.6667, 0.4773], ["Ga", 0.3333, 0.1667, 0.4773], ["Ga", 0.5, 0.5, 0.4773], ["Ga", 0.6667, 0.8333, 0.4773], ["Ga", 0.5, 0.0, 0.4773], ["Ga", 0.6667, 0.3333, 0.4773], ["Ga", 0.8333, 0.6667, 0.4773], ["Ga", 0.8333, 0.1667, 0.4773], ["N", 0.1667, 0.6667, 0.4639], ["N", 0.3333, 1.0, 0.4639], ["N", 0.1667, 0.1667, 0.4639], ["N", 0.3333, 0.5, 0.4639], ["N", 0.5, 0.8333, 0.4639], ["N", 0.5, 0.3333, 0.4639], ["N", 0.6667, 0.6667, 0.4639], ["N", 0.8333, 1.0, 0.4639], ["N", 0.6667, 0.1667, 0.4639], ["N", 0.8333, 0.5, 0.4639], ["N", 0.0, 0.8333, 0.4639], ["N", 1.0, 0.3333, 0.4639], ["Ga", 0.1667, 0.6667, 0.4231], ["Ga", 0.3333, 1.0, 0.4231], ["Ga", 0.1667, 0.1667, 0.4231], ["Ga", 0.3333, 0.5, 0.4231], ["Ga", 0.5, 0.8333, 0.4231], ["Ga", 0.5, 0.3333, 0.4231], ["Ga", 0.6667, 0.6667, 0.4231], ["Ga", 0.8333, 1.0, 0.4231], ["Ga", 0.6667, 0.1667, 0.4231], ["Ga", 0.8333, 0.5, 0.4231], ["Ga", 0.0, 0.8333, 0.4231], ["Ga", 1.0, 0.3333, 0.4231], ["N", 0.0, 0.5, 0.4097], ["N", 0.1667, 0.8333, 0.4097], ["N", 0.0, 0.0, 0.4097], ["N", 0.1667, 0.3333, 0.4097], ["N", 0.3333, 0.6667, 0.4097], ["N", 0.3333, 0.1667, 0.4097], ["N", 0.5, 0.5, 0.4097], ["N", 0.6667, 0.8333, 0.4097], ["N", 0.5, 0.0, 0.4097], ["N", 0.6667, 0.3333, 0.4097], ["N", 0.8333, 0.6667, 0.4097], ["N", 0.8333, 0.1667, 0.4097], ["Ga", 0.0, 0.5, 0.3689], ["Ga", 0.1667, 0.8333, 0.3689], ["Ga", 0.0, 0.0, 0.3689], ["Ga", 0.1667, 0.3333, 0.3689], ["Ga", 0.3333, 0.6667, 0.3689], ["Ga", 0.3333, 0.1667, 0.3689], ["Ga", 0.5, 0.5, 0.3689], ["Ga", 0.6667, 0.8333, 0.3689], ["Ga", 0.5, 0.0, 0.3689], ["Ga", 0.6667, 0.3333, 0.3689], ["Ga", 0.8333, 0.6667, 0.3689], ["Ga", 0.8333, 0.1667, 0.3689], ["N", 0.1667, 0.6667, 0.3555], ["N", 0.3333, 1.0, 0.3555], ["N", 0.1667, 0.1667, 0.3555], ["N", 0.3333, 0.5, 0.3555], ["N", 0.5, 0.8333, 0.3555], ["N", 0.5, 0.3333, 0.3555], ["N", 0.6667, 0.6667, 0.3555], ["N", 0.8333, 1.0, 0.3555], ["N", 0.6667, 0.1667, 0.3555], ["N", 0.8333, 0.5, 0.3555], ["N", 0.0, 0.8333, 0.3555], ["N", 1.0, 0.3333, 0.3555], ["H", 0.3333, 1.0, 0.3342], ["H", 0.1667, 0.1667, 0.3342], ["H", 0.3333, 0.5, 0.3342], ["H", 0.5, 0.8333, 0.3342], ["H", 0.6667, 0.6667, 0.3342], ["H", 0.6667, 0.1667, 0.3342], ["H", 0.8333, 0.5, 0.3342], ["H", 0.0, 0.8333, 0.3342], ["H", 1.0, 0.3333, 0.3342], ["Ga", 0.9972, 0.505, 0.0002], ["Ga", 0.1721, 0.8377, 0.0012], ["Ga", 0.9954, 0.9943, 0.0032], ["Ga", 0.1705, 0.3343, 0.0002], ["Ga", 0.3279, 0.6676, 0.0032], ["Ga", 0.3271, 0.1603, 0.9974], ["Ga", 0.5002, 0.505, 0.9994], ["Ga", 0.6643, 0.8284, 0.0003], ["Ga", 0.4989, 0.0085, 0.999], ["Ga", 0.6689, 0.3311, 0.999], ["Ga", 0.8278, 0.6626, 0.9986], ["Ga", 0.8305, 0.1605, 0.0], ["N", 0.1619, 0.6647, 0.015], ["N", 0.3332, 0.0052, 0.0152], ["N", 0.1635, 0.1666, 0.0132], ["N", 0.331, 0.5003, 0.0142], ["N", 0.4989, 0.8355, 0.0118], ["N", 0.498, 0.3325, 0.0101], ["N", 0.6664, 0.6664, 0.0145], ["N", 0.8293, 0.9965, 0.0142], ["N", 0.6725, 0.1699, 0.0143], ["N", 0.8319, 0.4999, 0.0138], ["N", 0.9978, 0.8278, 0.0133], ["N", 0.0007, 0.3348, 0.01], ["Ga", 0.1654, 0.6666, 0.0551], ["Ga", 0.3337, 0.0013, 0.0546], ["Ga", 0.1674, 0.1669, 0.0542], ["Ga", 0.3336, 0.4998, 0.0547], ["Ga", 0.5007, 0.8349, 0.0538], ["Ga", 0.4996, 0.3326, 0.0528], ["Ga", 0.6672, 0.6667, 0.0544], ["Ga", 0.8322, 0.9995, 0.0547], ["Ga", 0.6672, 0.1673, 0.0543], ["Ga", 0.8328, 0.5003, 0.0541], ["Ga", 0.9993, 0.8311, 0.0541], ["Ga", 1.0, 0.3337, 0.0535], ["N", 0.0, 0.5, 0.0676], ["N", 0.1667, 0.8333, 0.0676], ["N", 0.0, 0.0, 0.0676], ["N", 0.1667, 0.3333, 0.0676], ["N", 0.3333, 0.6667, 0.0676], ["N", 0.3333, 0.1667, 0.0676], ["N", 0.5, 0.5, 0.0676], ["N", 0.6667, 0.8333, 0.0676], ["N", 0.5, 0.0, 0.0676], ["N", 0.6667, 0.3333, 0.0676], ["N", 0.8333, 0.6667, 0.0676], ["N", 0.8333, 0.1667, 0.0676], ["Ga", 0.0, 0.5, 0.1084], ["Ga", 0.1667, 0.8333, 0.1084], ["Ga", 0.0, 0.0, 0.1084], ["Ga", 0.1667, 0.3333, 0.1084], ["Ga", 0.3333, 0.6667, 0.1084], ["Ga", 0.3333, 0.1667, 0.1084], ["Ga", 0.5, 0.5, 0.1084], ["Ga", 0.6667, 0.8333, 0.1084], ["Ga", 0.5, 0.0, 0.1084], ["Ga", 0.6667, 0.3333, 0.1084], ["Ga", 0.8333, 0.6667, 0.1084], ["Ga", 0.8333, 0.1667, 0.1084], ["N", 0.1667, 0.6667, 0.1218], ["N", 0.3333, 1.0, 0.1218], ["N", 0.1667, 0.1667, 0.1218], ["N", 0.3333, 0.5, 0.1218], ["N", 0.5, 0.8333, 0.1218], ["N", 0.5, 0.3333, 0.1218], ["N", 0.6667, 0.6667, 0.1218], ["N", 0.8333, 1.0, 0.1218], ["N", 0.6667, 0.1667, 0.1218], ["N", 0.8333, 0.5, 0.1218], ["N", 0.0, 0.8333, 0.1218], ["N", 1.0, 0.3333, 0.1218], ["Ga", 0.1667, 0.6667, 0.1627], ["Ga", 0.3333, 1.0, 0.1627], ["Ga", 0.1667, 0.1667, 0.1627], ["Ga", 0.3333, 0.5, 0.1627], ["Ga", 0.5, 0.8333, 0.1627], ["Ga", 0.5, 0.3333, 0.1627], ["Ga", 0.6667, 0.6667, 0.1627], ["Ga", 0.8333, 1.0, 0.1627], ["Ga", 0.6667, 0.1667, 0.1627], ["Ga", 0.8333, 0.5, 0.1627], ["Ga", 0.0, 0.8333, 0.1627], ["Ga", 1.0, 0.3333, 0.1627], ["N", 0.0, 0.5, 0.176], ["N", 0.1667, 0.8333, 0.176], ["N", 0.0, 0.0, 0.176], ["N", 0.1667, 0.3333, 0.176], ["N", 0.3333, 0.6667, 0.176], ["N", 0.3333, 0.1667, 0.176], ["N", 0.5, 0.5, 0.176], ["N", 0.6667, 0.8333, 0.176], ["N", 0.5, 0.0, 0.176], ["N", 0.6667, 0.3333, 0.176], ["N", 0.8333, 0.6667, 0.176], ["N", 0.8333, 0.1667, 0.176], ["Ga", 0.0, 0.5, 0.2169], ["Ga", 0.1667, 0.8333, 0.2169], ["Ga", 0.0, 0.0, 0.2169], ["Ga", 0.1667, 0.3333, 0.2169], ["Ga", 0.3333, 0.6667, 0.2169], ["Ga", 0.3333, 0.1667, 0.2169], ["Ga", 0.5, 0.5, 0.2169], ["Ga", 0.6667, 0.8333, 0.2169], ["Ga", 0.5, 0.0, 0.2169], ["Ga", 0.6667, 0.3333, 0.2169], ["Ga", 0.8333, 0.6667, 0.2169], ["Ga", 0.8333, 0.1667, 0.2169], ["N", 0.1667, 0.6667, 0.2302], ["N", 0.3333, 1.0, 0.2302], ["N", 0.1667, 0.1667, 0.2302], ["N", 0.3333, 0.5, 0.2302], ["N", 0.5, 0.8333, 0.2302], ["N", 0.5, 0.3333, 0.2302], ["N", 0.6667, 0.6667, 0.2302], ["N", 0.8333, 1.0, 0.2302], ["N", 0.6667, 0.1667, 0.2302], ["N", 0.8333, 0.5, 0.2302], ["N", 0.0, 0.8333, 0.2302], ["N", 1.0, 0.3333, 0.2302], ["H", 0.3333, 1.0, 0.2515], ["H", 0.1667, 0.1667, 0.2515], ["H", 0.3333, 0.5, 0.2515], ["H", 0.5, 0.8333, 0.2515], ["H", 0.6667, 0.6667, 0.2515], ["H", 0.6667, 0.1667, 0.2515], ["H", 0.8333, 0.5, 0.2515], ["H", 0.0, 0.8333, 0.2515], ["H", 1.0, 0.3333, 0.2515], ["O", 0.5322, 0.2383, 0.8731], ["O", 0.965, 0.9681, 0.9647], ["N", 0.899, 0.8516, 0.6715], ["Si", 0.3672, 0.4988, 0.7558], ["Si", 0.8462, 0.8254, 0.6378], ["N", 0.3975, 0.3334, 0.9156], ["Si", 0.6982, 0.3697, 0.7987], ["O", 0.0789, 0.16, 0.6671], ["N", 0.7417, 0.2724, 0.72], ["Si", 0.6907, 0.9124, 0.7847], ["O", 0.4774, 0.4766, 0.6254], ["O", 0.029, 0.5672, 0.6202], ["O", 0.0352, 0.8091, 0.7179], ["N", 0.0154, 0.6768, 0.6693], ["N", 0.1253, 0.7971, 0.8654], ["N", 0.4218, 0.4962, 0.7229], ["N", 0.6535, 0.2336, 0.8228], ["Al", 0.8432, 0.25, 0.6904], ["Al", 0.6908, 0.9275, 0.8368], ["Si", 0.4649, 0.5063, 0.9032], ["Si", 0.9753, 0.9841, 0.795], ["Si", 0.1738, 0.2931, 0.7929], ["N", 0.8242, 0.9678, 0.8086], ["O", 0.334, 0.0123, 0.9084], ["O", 0.2824, 0.1967, 0.7176], ["O", 0.9219, 0.2741, 0.8246], ["Al", 0.7268, 0.184, 0.7549], ["N", 0.2046, 0.1142, 0.8715], ["Si", 0.0026, 0.8366, 0.8457], ["Al", 0.3514, 0.0114, 0.946], ["Si", 0.9595, 0.3559, 0.7951], ["Si", 0.6592, 0.6618, 0.9466], ["O", 0.7528, 0.3554, 0.9622], ["Si", 0.9752, 0.6551, 0.7363], ["N", 0.3349, 0.3689, 0.7774], ["Si", 0.7477, 0.7989, 0.8871], ["Si", 0.2558, 0.6179, 0.8926], ["O", 0.7029, 0.7778, 0.7223], ["Si", 0.3802, 0.8528, 0.7126], ["Si", 0.3421, 0.3233, 0.6402], ["Si", 0.4899, 0.1582, 0.8384], ["N", 0.9007, 0.704, 0.8236], ["O", 0.0988, 0.49, 0.8867], ["Si", 0.4676, 0.6435, 0.8529], ["Si", 0.1784, 0.8548, 0.899], ["Si", 0.6955, 0.3949, 0.7359], ["O", 0.4471, 0.5031, 0.8703], ["Si", 0.2758, 0.0089, 0.6437], ["N", 0.6796, 0.7708, 0.6261], ["O", 0.6981, 0.8208, 0.9612], ["O", 0.2651, 0.6192, 0.9638], ["N", 0.2227, 0.845, 0.9642], ["Al", 0.6951, 0.3091, 0.8923], ["O", 0.6648, 0.0686, 0.6166], ["N", 0.1935, 0.9678, 0.6748], ["Al", 0.7729, 0.7326, 0.7518], ["Si", 0.173, 0.6953, 0.9481], ["O", 0.9505, 0.9673, 0.6212], ["O", 0.3147, 0.8373, 0.7434], ["O", 0.8009, 0.9279, 0.9109], ["Si", 0.4094, 0.3469, 0.7073], ["Si", 0.0309, 0.8234, 0.6836], ["O", 0.9259, 0.8683, 0.7691], ["N", 0.6363, 0.4736, 0.807], ["O", 0.623, 0.2819, 0.6205], ["O", 0.5171, 0.8293, 0.7102], ["N", 0.5154, 0.0787, 0.9637], ["O", 0.124, 0.4111, 0.7914], ["N", 0.6521, 0.7246, 0.7803], ["Al", 0.0143, 0.6608, 0.8027], ["Al", 0.1037, 0.3194, 0.6604], ["O", 0.0062, 0.5684, 0.9589], ["O", 0.8833, 0.7012, 0.6233], ["N", 0.457, 0.5739, 0.8209], ["O", 0.268, 0.7271, 0.6925], ["N", 0.9093, 0.8651, 0.8716], ["Al", 0.0932, 0.5813, 0.6884], ["N", 0.0682, 0.8865, 0.9187], ["O", 0.8923, 0.2692, 0.7682], ["Al", 0.4471, 0.3986, 0.8107], ["N", 0.213, 0.7253, 0.9141], ["O", 0.0169, 0.5546, 0.7208], ["N", 0.5595, 0.3372, 0.7098], ["O", 0.1893, 0.2681, 0.8259], ["N", 0.3091, 0.1658, 0.6272], ["Si", 0.4879, 0.6909, 0.7952], ["N", 0.7787, 0.6165, 0.9599], ["Al", 0.2878, 0.809, 0.8421], ["N", 0.0825, 0.9822, 0.8226], ["N", 0.4953, 0.5648, 0.9625], ["Si", 0.2151, 0.139, 0.8364], ["Al", 0.7242, 0.6586, 0.8112], ["Si", 0.6022, 0.147, 0.6384], ["Al", 0.2529, 0.7299, 0.7728], ["Si", 0.7811, 0.226, 0.8418], ["O", 0.803, 0.1167, 0.961], ["O", 0.4302, 0.0205, 0.6377], ["N", 0.0914, 0.1376, 0.9237], ["N", 0.2631, 0.1217, 0.9581], ["O", 0.8923, 0.4635, 0.8003], ["N", 0.0172, 0.3965, 0.6761], ["N", 0.2013, 0.7293, 0.8095], ["O", 0.2103, 0.3512, 0.6287], ["Si", 0.0948, 0.0055, 0.9425], ["Si", 0.519, 0.6496, 0.6386], ["O", 0.5198, 0.6386, 0.6712], ["N", 0.3489, 0.6958, 0.8637], ["N", 0.3876, 0.218, 0.8256], ["O", 0.0687, 0.1397, 0.7802], ["N", 0.6373, 0.7747, 0.8603], ["Si", 0.8356, 0.5115, 0.9444], ["Al", 0.828, 0.984, 0.9447], ["O", 0.398, 0.6676, 0.6236], ["N", 0.4405, 0.0339, 0.7064], ["N", 0.367, 0.6406, 0.768], ["N", 0.7971, 0.5787, 0.7407], ["N", 0.827, 0.4827, 0.9102], ["Al", 0.285, 0.0495, 0.7073], ["Al", 0.5325, 0.6743, 0.7065], ["Si", 0.2529, 0.252, 0.9362], ["O", 0.0593, 0.6887, 0.766], ["N", 0.6372, 0.6461, 0.9113], ["Al", 0.3673, 0.1807, 0.8899], ["O", 0.8252, 0.3539, 0.8657], ["O", 0.4086, 0.9934, 0.8446], ["O", 0.2331, 0.3642, 0.9594], ["N", 0.3439, 0.5574, 0.915], ["Al", 0.6838, 0.1742, 0.9474], ["O", 0.1633, 0.8537, 0.6239], ["Al", 0.6995, 0.9429, 0.7221], ["Si", 0.0228, 0.69, 0.6357], ["Si", 0.3408, 0.5349, 0.9491], ["O", 0.7251, 0.0773, 0.8557], ["Al", 0.9324, 0.0285, 0.6813], ["N", 0.6858, 0.9999, 0.7565], ["Al", 0.043, 0.0158, 0.8915], ["Si", 0.5874, 0.1958, 0.6998], ["N", 0.5504, 0.8559, 0.8082], ["N", 0.655, 0.3009, 0.7665], ["Al", 0.9555, 0.5074, 0.8833], ["N", 0.8201, 0.0734, 0.6979], ["O", 0.3667, 0.3507, 0.673], ["O", 0.6793, 0.1786, 0.9129], ["N", 0.6704, 0.1958, 0.6696]]}, "definitions": "The barrier for holes is the channel's valence edge less the insulator's, and that for electrons is the insulator's conduction edge less the channel's. By our own rule, the glass's valence edge passes over one filled level for every 20 anions, which in oxides usually puts it 0.2 to 0.7 eV under the highest, and with nitrogen can put it further. Its conduction edge passes over up to as many empty levels that are spread over fewer than ten atoms.", "run_times": ["r²SCAN and HSE06 on the channel's crystal (4 atoms): 11 s on 16 vCPUs (Intel Xeon).", "melt, quench and vibrations of the glass with PET-MAD, 6 runs (122 atoms): 2,355 to 3,455 s each on 4 vCPUs (AMD EPYC).", "r²SCAN relaxation of the glass in the DFT code, 6 runs (122 atoms): 114 to 512 s each on 16 vCPUs (AMD EPYC, Intel Xeon).", "levels of the glass in the DFT code, once with HSE06 and twice with dielectric-dependent PBE0, 6 runs (122 atoms): 150 to 488 s each on 16 vCPUs (AMD EPYC, Intel Xeon).", "melt and quench of the insulator on the channel with PET-MAD, 10 runs (312 atoms): 882 to 1,394 s each on 16 vCPUs (AMD EPYC, Intel Xeon).", "r²SCAN relaxation of the stack in the DFT code, 10 runs (402 atoms): 335 to 996 s each on 16 vCPUs (AMD EPYC, Intel Xeon)."]}